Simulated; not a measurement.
{"formula": "Pb2VOF6", "space_group": "C2/c", "property": "electric field gradients and quadrupole couplings", "method": {"name": "r²SCAN+U (U = 1 eV on V)", "program": "dft", "known_error": "In our tests on 74 crystals, none a known magnet or with a U, 83 quadrupole couplings lay typically 10% from the measured ones, but small ones can be far off, and in four salts with nearly degenerate d orbitals Fe's Mössbauer splittings were mostly 1.6 to 3 times too large."}, "notes": ["The gradients are for atoms at rest. Vzz is the tensor's principal value of largest size. A coupling is the size of eQVzz/h, for the isotope's tabulated quadrupole moment Q (Stone, IAEA, INDC(NDS)-0833, 2021). A site's number counts its element's sites in the structure's order.", "Spin–orbit coupling is left out, which can move the gradients at and beside Pb. In our tests it moved some heavy elements' by next to nothing, and Bi's in Bi₂Se₃ by over half.", "We haven't compared a gradient at Pb1 and Pb2 with measurement, so the known error doesn't cover it.", "The gradients are those of the magnetic state, whose order, uneven filling of the orbitals or slight distortion can give a site a gradient or an asymmetry that the structure's symmetry forbids. Where it makes a site's atoms differ, the largest is given. An NQR line leaves out the hyperfine field of that order, which would split it.", "The remaining notes are on the crystal's structure and ground state.", "In our tests on five chlorides and bromides, the gap in r²SCAN with a U was up to 1.5 eV too narrow. We have tested no fluoride, whose gap may be several eV too narrow.", "r²SCAN+U can choose the wrong magnetic order, or give one to a crystal that really has none.", "A U can give moments to a compound with one d electron that really has none, as it does the metal SrVO₃, and VO₂, whose ions really pair."], "caution": "Some of these results are doubtful; see the notes after them.", "structure": {"cell": {"a": 5.668, "b": 15.915, "c": 13.057, "beta": 92.11}, "sites": [["Pb", "8f", 0.2048, 0.0134, 0.127], ["Pb", "8f", 0.2247, 0.328, 0.1416], ["V", "8f", 0.2127, 0.3266, 0.5902], ["O", "8f", 0.1521, 0.1007, 0.3438], ["F", "4e", 0, 0.419, 0.25], ["F", "4e", 0, 0.9181, 0.25], ["F", "8f", 0.0418, 0.2244, 0.4901], ["F", "8f", 0.1033, 0.333, 0.8704], ["F", "8f", 0.111, 0.3929, 0.472], ["F", "8f", 0.1208, 0.0575, 0.9524], ["F", "8f", 0.2449, 0.2689, 0.3222]], "relaxed_in": "r²SCAN+U (U = 1 eV on V)", "starting_structure": "a measured one from the Crystallography Open Database"}, "values": {"sites": {"Pb1": {"Vzz_1e21_V_per_m2": -12.1, "asymmetry": 0.49}, "Pb2": {"Vzz_1e21_V_per_m2": 10.0, "asymmetry": 0.67}, "V": {"Vzz_1e21_V_per_m2": 6.47, "asymmetry": 0.13, "Vzz_axis": "towards a neighbouring O", "isotope": "51V", "quadrupole_coupling_size_MHz": 8.14, "highest_NQR_line_MHz": 1.74}, "O": {"Vzz_1e21_V_per_m2": 1.38, "asymmetry": 0.36, "isotope": "17O", "quadrupole_coupling_size_MHz": 0.856, "highest_NQR_line_MHz": 0.251}, "F1": {"Vzz_1e21_V_per_m2": -3.07, "asymmetry": 0.72}, "F2": {"Vzz_1e21_V_per_m2": -1.45, "asymmetry": 0.93}, "F3": {"Vzz_1e21_V_per_m2": 6.31, "asymmetry": 0.63}, "F4": {"Vzz_1e21_V_per_m2": 7.09, "asymmetry": 0.66}, "F5": {"Vzz_1e21_V_per_m2": 7.1, "asymmetry": 0.78}, "F6": {"Vzz_1e21_V_per_m2": -5.26, "asymmetry": 0.12}, "F7": {"Vzz_1e21_V_per_m2": 7.79, "asymmetry": 0.29}}}, "ground_state": {"method": "r²SCAN+U", "program": "dft", "energy_above_hull_meV_per_atom": 0, "magnetic_order": "ferromagnetic", "kind_of_order_is_decided_in_this_method": false}, "notes_on_the_results": {"notes": ["Among the atoms of V, Vzz lies along 2 different directions.", "By Löwdin's projections, V's d orbitals hold 3.12 electrons, and dxy + dx²−y² − (dxz + dyz)/2 − dz² is +0.33, with z along the axis of Vzz. These counts move charge from anions to cations, so they compare only between sites with like neighbours, and to about 0.03 electron. A positive imbalance makes Vzz more positive, but uneven p orbitals, which aren't counted, often outweigh it.", "Where the asymmetry is near 1, Vzz's sign and axis say little.", "The remaining notes are on the crystal's structure and ground state.", "The magnetic order is undecided, since the lowest states are too close to rank with confidence.", "The gap depends on the order: in r²SCAN+U and on the same k-points, another state, with opposed spins and no net moment, has a gap that is 0.11 eV wider.", "The electrons with a U may settle in several states, and this is the lowest that a search found in this cell."]}, "run_times": {"this_property": ["r²SCAN+U single point with electric field gradients (40 atoms, 80 k-points, spin-polarised): 83 s on 16 vCPUs (AMD EPYC).", "r²SCAN+U single point (40 atoms, 80 k-points, spin-polarised): 85 s on 16 vCPUs (Intel Xeon).", "Together these used 45 vCPU-minutes."]}}